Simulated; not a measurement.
{"formula": "Li5PaO5", "space_group": "C2/m", "property": "relaxed structure and formation energy", "method": {"name": "r²SCAN", "program": "dft", "known_error": "On compounds of Pa to Cm in our tests, with or without rVV10, it missed over 50 measured formation enthalpies by 0.07 to 0.08 eV per atom and 147 volumes by 2.2% on average. Its competing phases and elements may have used any of our builds. Put on one zero, their energies agreed within 0.13 meV per atom in nine of ten, but about one magnetic run in fifty ended in another state."}, "notes": ["A learned potential took the relaxation's first steps, and DFT finished it. No distortion of lower symmetry was looked for, except any that an order of spins or orbitals brings, so the crystal may be unstable against one.", "The values with spin–orbit coupling rest on a further run, with no atom moved. All the others leave it out. With Pa to Cm we haven't tested the coupling's effect on the formation energy against measurement, and it can differ much between functionals and between programs.", "The hull is built from a list of measured and predicted phases of these elements, in the same method. Most of those were relaxed by a learned potential and then loosely by DFT, which in a few left the potential's cell as it was.", "In our tests the cohesive energies of Th to Cm missed by up to 1 eV per atom.", "A label such as Li1 counts that element's sites, in the structure's order.", "The formation energy is relative to bcc Li, tetragonal Pa and O₂ molecules.", "Our list of phases has no other structure of this formula, so none was compared.", "Few compounds of Pa have been made, so a missing competing phase is likelier than usual.", "Protactinium has no stable isotope, so this crystal is radioactive.", "Where empty 5f levels set the gap, that in r²SCAN can be far narrower than a hybrid functional's, and we haven't tested it against measurement.", "With spin–orbit coupling a gap in r²SCAN is usually too narrow, so it needn't be nearer the real one than the gap without."], "values": {"formation_energy_eV_per_atom": -2.632, "energy_above_hull_meV_per_atom": 19, "cohesive_energy_eV_per_atom": 5.22, "band_gap_eV": 3.54, "gap_is_direct": false, "least_direct_gap_eV": 3.88, "density_g_per_cm3": 4.54, "volume_Å3_per_atom": 11.48, "magnetic_order": "none", "formation_energy_with_spin_orbit_eV_per_atom": -2.643, "band_gap_with_spin_orbit_eV": 3.26, "least_direct_gap_with_spin_orbit_eV": 3.64, "dimensions_of_bonding": 3, "is_polar": false, "nearest_neighbours_Å": {"Li–O": 1.9, "Pa–O": 2.12}, "neighbours": {"Li1": "4 O (2 at 1.97 and 2 at 2.38 Å, the nearest two 180° apart) [LiO₄ square, uneven bonds]", "Li2": "5 O (2 at 1.90 to 1.93 and 3 at 2.23 to 2.47 Å, the nearest two 108° apart) [LiO₅ square pyramid]", "Li3": "5 O at 2.06 to 2.39 Å [LiO₅ square pyramid]", "Pa": "6 O (2 at 2.12, 2 at 2.18 and 2 at 2.19 Å) [PaO₆ octahedron]", "O1": "2 Pa at 2.19 Å and 4 Li (2 at 2.39 and 2 at 2.47 Å)", "O2": "5 Li at 1.93 to 2.23 Å and 1 Pa at 2.18 Å", "O3": "5 Li at 1.90 to 2.38 Å and 1 Pa at 2.12 Å"}, "shortest_distances_of_other_pairs_Å": {"Li–Li": 2.65, "Li–Pa": 2.94}, "lowest_mixture_of_other_formulas": [{"formula": "Li7PaO6", "space_group": "P1", "share_of_atoms": 0.636, "formation_energy_eV_per_atom": -2.511, "structure_is_by_analogy": true}, {"formula": "Li3PaO4", "space_group": "I4/mmm", "share_of_atoms": 0.364, "formation_energy_eV_per_atom": -2.898, "structure_is_by_analogy": true}], "energy_above_that_mixture_meV_per_atom": 19}, "structure": {"cell": {"a": 10.162, "b": 4.373, "c": 6.1, "beta": 111.26}, "sites": [["Li", "2a", 0, 0, 0], ["Li", "4i", 0.2792, 0, 0.1528], ["Li", "4i", 0.3093, 0, 0.642], ["Pa", "2c", 0, 0, 0.5], ["O", "2d", 0, 0.5, 0.5], ["O", "4i", 0.1483, 0, 0.3153], ["O", "4i", 0.1739, 0, 0.8235]], "relaxed_in": "r²SCAN", "before_relaxation": {"source": "a calculated one from the Alexandria database", "space_group": "C2/m", "cell": {"a": 10.258, "b": 4.392, "c": 6.152, "beta": 110.51}, "sites": [["Li", "2a", 0, 0, 0], ["Li", "4i", 0.2812, 0, 0.153], ["Li", "4i", 0.3092, 0, 0.6408], ["Pa", "2c", 0, 0, 0.5], ["O", "2d", 0, 0.5, 0.5], ["O", "4i", 0.1487, 0, 0.3176], ["O", "4i", 0.1698, 0, 0.8236]]}}, "notes_on_the_results": {"notes": ["Through its 4 O, Li1 shares edges with 2 Li and 2 Pa, and corners with 12 Li (Li–O–Li 98 to 178°). Through its 5 O, Li2 shares edges with 6 Li and 2 Pa, and corners with 7 Li (Li–O–Li 98 to 180°) and 2 Pa. Through its 5 O, Li3 shares edges with 5 Li and 3 Pa, and corners with 9 Li (Li–O–Li 99 to 180°). Through its 6 O, Pa shares edges with 12 Li, and corners with 4 Li and 2 Pa (Pa–O–Pa 180°).", "The relaxed crystal is itself among the listed phases, one from Alexandria.", "No moments survive from a start with parallel spins.", "The band gap is indirect, from the zone-boundary point k = (1, 0, −0.5) to a point near k = (0, 0.59, 0). The least direct gap lies at a point near k = (0, 0.35, 0). Here k is in the reciprocal axes of the conventional cell."]}, "run_times": {"relaxation_and_ground_state": ["The learned potential PET-MAD, first guess at the structure, which DFT may not use (11 atoms): 22 s on 4 vCPUs (Intel Xeon).", "r²SCAN single point, 3 runs (11 atoms): from 7 s (50 k-points) to 14 s (288 k-points) on 4 vCPUs (Intel Xeon), summing to 33 s.", "r²SCAN relaxation (11 atoms, 72 k-points, 7 steps): 16 s on 4 vCPUs (Intel Xeon).", "r²SCAN single point with band energies (11 atoms, 72 k-points, bands at 155 k-points): 6 s on 16 vCPUs (Intel Xeon).", "r²SCAN single point with band energies, 2 runs (11 atoms, 72 k-points): 8 s (bands at 15 k-points) and 9 s (bands at 45 k-points) on 4 vCPUs (Intel Xeon).", "r²SCAN+SOC single point with band energies, 2 runs (11 atoms, 50 k-points): 7 s (with a search for the band edges over many further k-points) and 8 s (bands at 12 k-points) on 16 vCPUs (Intel Xeon).", "Together these used 11 vCPU-minutes."]}}